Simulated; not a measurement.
{"formula": "Ca3GeN3", "space_group": "R-3", "property": "relaxed structure and formation energy", "method": {"name": "r²SCAN", "program": "dft", "known_error": "On compounds other than oxides and halides in our tests, it missed measured formation enthalpies by 0.06 eV per atom and volumes by 1.6% on average. Its competing phases and elements may have used any of our builds. Put on one zero, their energies agreed within 0.13 meV per atom in nine of ten, but about one magnetic run in fifty ended in another state."}, "notes": ["A learned potential took the relaxation's first steps, and DFT finished it. No distortion of lower symmetry was looked for, except any that an order of spins or orbitals brings, so the crystal may be unstable against one.", "The hull is built from a list of measured and predicted phases of these elements, in the same method. Most of those were relaxed by a learned potential and then loosely by DFT, which in a few left the potential's cell as it was.", "The formation energy is relative to fcc Ca, diamond Ge and N₂ molecules.", "Our list of phases has no other structure of this formula, so none was compared."], "values": {"formation_energy_eV_per_atom": -0.987, "energy_above_hull_meV_per_atom": 0, "cohesive_energy_eV_per_atom": 4.49, "band_gap_eV": 0.79, "gap_is_direct": false, "least_direct_gap_eV": 1.16, "density_g_per_cm3": 3.45, "volume_Å3_per_atom": 16.13, "magnetic_order": "none", "dimensions_of_bonding": 3, "is_polar": false, "nearest_neighbours_Å": {"Ge–N": 1.9, "Ca–N": 2.4}, "neighbours": {"Ca": "5 N at 2.40 to 2.75 Å [CaN₅ square pyramid]", "Ge": "3 N at 1.90 Å and 1 Ge at 2.42 Å [GeN₃, with angles of 111°]", "N": "1 Ge at 1.90 Å and 5 Ca at 2.40 to 2.75 Å"}, "shortest_distances_of_other_pairs_Å": {"Ca–Ge": 2.98, "Ca–Ca": 3.2}, "lowest_mixture_of_other_formulas": [{"formula": "Ca4GeN4", "space_group": "P2_1/c", "share_of_atoms": 0.643, "formation_energy_eV_per_atom": -0.992, "structure_is_from": "the Materials Project"}, {"formula": "Ca2GeN2", "space_group": "P4_2/mbc", "share_of_atoms": 0.357, "formation_energy_eV_per_atom": -0.97, "structure_is_from": "the Materials Project"}], "energy_above_that_mixture_meV_per_atom": -3}, "structure": {"cell": {"a": 9.176, "c": 9.289}, "sites": [["Ca", "18f", 0.047, 0.2783, 0.1755], ["Ge", "6c", 0, 0, 0.3695], ["N", "18f", 0.0426, 0.2143, 0.6951]], "relaxed_in": "r²SCAN", "before_relaxation": {"source": "a calculated one from the Open Quantum Materials Database", "space_group": "R-3", "cell": {"a": 9.18, "c": 9.266}, "sites": [["Ca", "18f", 0.0479, 0.2778, 0.1736], ["Ge", "6c", 0, 0, 0.3692], ["N", "18f", 0.0432, 0.216, 0.6953]]}}, "notes_on_the_results": {"notes": ["Through its 5 N, Ca shares edges with 6 Ca and 1 Ge, and corners with 8 Ca (Ca–N–Ca 103 to 164°) and 3 Ge. Through its 3 N, Ge shares edges with 3 Ca, and corners with 9 Ca.", "The relaxed crystal is itself among the listed phases, one from OQMD.", "No moments survive from a start with parallel spins.", "The band gap is indirect, from a point near k = (0, 0, 0.6) to Γ. The least direct gap lies at a point near k = (0, 0, 0.4). Here k is in the reciprocal axes of the conventional cell.", "At its size, the gap in r²SCAN is typically 20 to 40% too narrow, by our tests, and can be under half the real one."]}, "run_times": {"relaxation_and_ground_state": ["r²SCAN single point, 2 runs (14 atoms): 12 s (160 k-points) and 14 s (54 k-points, spin-polarised) on 4 vCPUs (AMD EPYC).", "r²SCAN relaxation (14 atoms, 100 k-points, 6 steps): 8 s on 16 vCPUs (AMD EPYC).", "r²SCAN single point with band energies (14 atoms, 5×5×5 k-mesh, bands at 108 k-points): 13 s on 16 vCPUs (AMD EPYC).", "r²SCAN single point with band energies (14 atoms, 5×5×5 k-mesh, bands at 17 k-points): 10 s on 4 vCPUs (AMD EPYC).", "Together these used 8.0 vCPU-minutes."]}}